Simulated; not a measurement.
{"formula": "NaSbS2", "space_group": "C2/c", "property": "relaxed structure and formation energy", "method": {"name": "r²SCAN", "program": "dft", "known_error": "On compounds other than oxides and halides in our tests, it missed measured formation enthalpies by 0.06 eV per atom and volumes by 1.6% on average. Its competing phases and elements may have used any of our builds. Put on one zero, their energies agreed within 0.13 meV per atom in nine of ten, but about one magnetic run in fifty ended in another state."}, "notes": ["A learned potential took the relaxation's first steps, and DFT finished it. No distortion of lower symmetry was looked for, except any that an order of spins or orbitals brings, so the crystal may be unstable against one.", "The values with spin–orbit coupling rest on a further run, with no atom moved. All the others leave it out.", "The hull is built from a list of measured and predicted phases of these elements, in the same method. Most of those were relaxed by a learned potential and then loosely by DFT, which in a few left the potential's cell as it was.", "The formation energy is relative to bcc Na, rhombohedral Sb and orthorhombic S₈.", "The gap in r²SCAN is typically 20 to 30% too narrow, by our tests."], "values": {"formation_energy_eV_per_atom": -0.808, "energy_above_hull_meV_per_atom": 0, "cohesive_energy_eV_per_atom": 3.19, "band_gap_eV": 1.2, "gap_is_direct": false, "least_direct_gap_eV": 1.25, "density_g_per_cm3": 3.56, "volume_Å3_per_atom": 24.36, "magnetic_order": "none", "formation_energy_with_spin_orbit_eV_per_atom": -0.802, "band_gap_with_spin_orbit_eV": 1.15, "least_direct_gap_with_spin_orbit_eV": 1.15, "dimensions_of_bonding": 3, "is_polar": false, "nearest_neighbours_Å": {"Sb–S": 2.45, "Na–S": 2.92}, "neighbours": {"Na": "6 S (2 at 2.92, 2 at 2.93 and 2 at 2.97 Å) [NaS₆ octahedron, angles 78 to 102°]", "Sb": "4 S (2 at 2.45 and 2 at 2.78 Å, the nearest two 100° apart) [SbS₄, with angles of 86, 91, 100 and 176°]", "S": "2 Sb at 2.45 and 2.78 Å and 3 Na (1 at 2.92, 1 at 2.93 and 1 at 2.97 Å)"}, "shortest_distances_of_other_pairs_Å": {"Sb–Sb": 3.83, "Na–Sb": 3.89}, "lowest_mixture_of_other_formulas": [{"formula": "Na2Sb4S7", "space_group": "C2/c", "share_of_atoms": 0.65, "formation_energy_eV_per_atom": -0.592, "structure_is_by_analogy": true}, {"formula": "Na3SbS3", "space_group": "I-43m", "share_of_atoms": 0.35, "formation_energy_eV_per_atom": -1.052, "structure_is_by_analogy": true}], "energy_above_that_mixture_meV_per_atom": -55}, "measured": ["Measured at an unlisted temperature, in space group P-1: a = 5.825 Å, b = 5.828 Å, c = 6.833 Å, α = 113.46°, β = 113.48° and γ = 90.07° (Zhurnal Strukturnoi Khimii 20, 148, 1979; COD 1530128). The relaxed volume is 1.7% larger. The relaxed crystal is more symmetric than the measured one: its cell's shape differs by strains of up to 0.5%, and its atoms are displaced by up to 0.02 Å.", "The measured optical gap is 1.73 eV, at room temperature, by diffuse reflectance, on a powder, taken here to be of the form with space group C2/c (Leung et al., Journal of Materials Chemistry C, 2019).", "Measured on NaSbS2 (β, NaCl type, high-temperature modification, Fm-3m): density 3.6 g/cm³ (X-ray density).", "Measured on NaSbS2 (β, NaCl type, high-temperature modification, Fm-3m): density 3.54 g/cm³ (directly measured, not X-ray density).", "Measured on NaSbS2 (alloy, Fm-3m): smallest direct gap 2.0 eV (film, optical absorption).", "Measured on NaSbS2 (P-1): volume 23.95 Å³/atom (diffraction)."], "structure": {"cell": {"a": 8.285, "b": 8.328, "c": 6.863, "beta": 124.58}, "sites": [["Na", "4e", 0, 0.1343, 0.25], ["Sb", "4e", 0, 0.6015, 0.25], ["S", "8f", 0.2213, 0.4114, 0.2407]], "relaxed_in": "r²SCAN", "before_relaxation": {"source": "a measured one from the Crystallography Open Database", "space_group": "P-1", "cell": {"a": 5.825, "b": 5.828, "c": 6.833, "alpha": 113.46, "beta": 113.48, "gamma": 90.07}, "sites": [["Na", "2i", 0.1338, 0.3684, 0.2495], ["Sb", "2i", 0.3972, 0.1027, 0.75], ["S", "2i", 0.1907, 0.8681, 0.2594], ["S", "2i", 0.3681, 0.6909, 0.7601]]}}, "notes_on_the_results": {"notes": ["The crystal's relaxation began in space group P-1 with 8 atoms in the primitive cell, and ended within 0.03 Å of the higher symmetry of space group C2/c.", "Through its 6 S, Na shares edges with 4 Na and 3 Sb, and corners with 4 Na (Na–S–Na 168°) and 6 Sb. Through its 4 S, Sb shares edges with 3 Na and 2 Sb, and corners with 6 Na.", "Another structure of this formula, in space group P2/c, lies 2 meV per atom above the crystal, which counts as a tie, and has nearly the same volume.", "The relaxed crystal is itself among the listed phases, one from the Materials Project, and the Materials Project or the COD lists a sample in its space group.", "No moments survive from a start with parallel spins.", "The band gap is indirect, from the zone-boundary point k = (0, 1, 0) to a point near k = (0.95, 0, −0.56). The least direct gap lies at the zone-boundary point k = (0, 1, 0). Here k is in the reciprocal axes of the conventional cell."]}, "run_times": {"relaxation_and_ground_state": ["r²SCAN single point, 2 runs (8 atoms): 5 s (36 k-points) and 23 s (4×4×4 k-mesh, spin-polarised) on 4 vCPUs (Intel Xeon).", "r²SCAN relaxation, 2 runs (8 atoms, 9 steps): 11 s (4×4×4 k-mesh) and 2.1 min (240 k-points) on 4 vCPUs (AMD EPYC).", "r²SCAN single point with band energies, 5 runs (8 atoms, 4×4×4 k-mesh): from 7 s (bands at 52 k-points) to 19 s (bands at 198 k-points) on 4 vCPUs, summing to 64 s.", "r²SCAN+SOC single point with band energies (8 atoms, 36 k-points, bands at 13 k-points): 12 s on 4 vCPUs (Intel Xeon 6975P-C).", "Together these used 16 vCPU-minutes."]}}